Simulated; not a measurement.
{"film": "amorphous MgAl₂O₄", "guest": "Sn", "method": "Plane-wave PAW DFT in our DFT code, at Γ, in fixed periodic cells with one added atom of the guest. Many starts were proposed by a learned potential, and r²SCAN found every structure here, with a cutoff of 330 eV, coarse grids and a held total spin. Energies are single points at those structures, with a free spin and the program's search for lower electronic states, in r²SCAN, r²SCAN+rVV10 and PBEsol at 570 eV, and in HSE06 and DD-PBE0 at 510 eV. (The cutoffs are smooth, and the program's warnings quote their upper ends, 10% higher.) Another method may prefer another site, spin or path than r²SCAN's. DD-PBE0 is PBE0 with 1/ε∞ of exact exchange, here 0.36. A full shell with a wide gap was tested for a magnetic state only in r²SCAN. There is no spin–orbit coupling, and no thermal or zero-point term. A cell's highest filled and lowest empty Kohn–Sham levels are given where they lie at the guest, shifted for its images, which can put them outside the gap.", "cells": "The film is modelled by 6 periodic cells, with no surface, which were chosen from 8 for a low energy and a wide gap. First the learned potential PET-MAD-S 1.6 quenched them from the melt at a median rate of about 60 K/ps, with springs to keep hot anions from pairing. r²SCAN, in an earlier build of our DFT code, then aged each by keeping whichever of over 100 local disturbances lowered it, and r²SCAN+rVV10 relaxed it to zero stress. This record uses 2 of them.", "check_against_measurements": "We found no measured energy of solution or charge level to check these against. Ten ions' bonds in silica, two silicate glasses and As₂Se₃ were a mean of 3.7% from those in X-ray absorption, and mostly too long, which missed our mark of 3%. The measured ions have compensating charges nearby, which these lack, and six are in a glass of another composition.", "known_errors": "Cells scatter by a median 0.14 eV, and in 10 trials another seed's first search moved the stablest energy by a mean of 0.15 eV (each about 6% of a typical one), and at worst by 0.65 eV. In cells four times as large, 9 energies at charge +1 moved by a mean of 0.02 eV (about 1%), 16 at +2 by 0.10 eV (2%), and 10 at higher charges by 0.25 eV (5%), and at worst by 0.53 eV. About a tenth of charged sites have a potential that is centred away from the guest, and can be further off. VASP's r²SCAN, at the same structures, differed from 21 energies of solution by a mean of 0.04 eV (1.5%). A search twice as hard found a site over 0.1 eV lower for 16 of 81 charges, and ended that much higher for 3. Real films have rarer and deeper sites, and other defects, than a few small cells do, and their density may differ.", "film_alone": {"atoms_in_a_cell": {"Al": 30, "Mg": 15, "O": 60}, "density_g_per_cm3": 3.11, "r²SCAN_permittivity_at_Γ_as_a_median_of_three_cells": {"static": 8.49, "optical": 2.79}, "gap_at_Γ_eV": {"r²SCAN": 4.29, "r²SCAN+rVV10": 4.22, "PBEsol": 3.54, "HSE06": 5.33, "DD-PBE0": 7.17}}, "definitions": "An energy of solution is that of moving one atom from its own crystal (white (β) Sn, relaxed in each semilocal method on a dense mesh), or from the vacuum, to the lowest site found in a cell. Any electrons go to or from the middle of that method's gap. A real contact sets another Fermi level, and each eV higher adds the charge × 1 eV, so a negative energy needn't mean that the metal dissolves. A charge is the whole cell's, and needn't be the guest's oxidation state. Its images are corrected by Kumagai and Oba's scheme. Charges from 0 to +4 were tried. A learned potential relaxed over 100 starts in a cell, in its voids and its bonds, and at each charge r²SCAN relaxed the lowest few and some others. In cell 1 r²SCAN also started from low sites found there for Ir, Co and Ti. In cell 2 r²SCAN also started from low sites found there for W, Mo and Ru. The guest replaces no atom, so a slow reaction with the film could end lower. A charge has values only if r²SCAN leaves no loose electron, hole or spin in the film in at least half of the cells, though the film's own bonds may take up or give a pair of electrons. A level under 0 or over the gap lies in a band. Two of the film's atoms count as bonded up to 0.33 Å over their covalent radii's sum, unless both are Si, Ge, B or P and they share two or more N, O or C neighbours. A bond is listed as broken or made only if their distance also changes by over 0.5 Å, and a metal's contacts with metals, Si or Ge aren't listed.", "stablest_charge_at_mid-gap": {"r²SCAN": "+2", "r²SCAN+rVV10": "+2", "PBEsol": "+2", "HSE06": "+2", "DD-PBE0": "+2"}, "its_mean_energy_of_solution_eV": {"from_its_crystal": {"r²SCAN": 1.42, "r²SCAN+rVV10": 1.16, "PBEsol": 0.96}, "from_the_free_atom": {"r²SCAN": -1.71, "r²SCAN+rVV10": -2.23, "PBEsol": -2.61, "HSE06": -2.09, "DD-PBE0": -2.5}}, "references'_moments_μB": {"the_free_atom": 2.0}, "mean_charge_levels_over_the_valence_edge_eV": {"r²SCAN": {"+4/+2": 1.03, "+2/+1": 3.25, "+1/0": 3.53}, "r²SCAN+rVV10": {"+4/+2": 1.02, "+2/+1": 3.23, "+1/0": 3.52}, "PBEsol": {"+4/+2": 0.68, "+2/+1": 3.06, "+1/0": 3.09}, "HSE06": {"+4/+2": 1.85, "+2/+1": 4.12, "+1/0": 4.28}, "DD-PBE0": {"+4/+2": 2.99, "+2/+1": 5.2, "+1/0": 5.38}}, "methods_agree_on": {"the_stablest_charge": true, "the_sign_from_its_crystal": true, "the_sign_from_the_free_atom": true}, "by_charge": {"0": {"mean_from_its_crystal_eV": {"r²SCAN": 3.91, "r²SCAN+rVV10": 3.69, "PBEsol": 3.57}, "mean_from_the_free_atom_eV": {"r²SCAN+rVV10": 0.3, "PBEsol": 0.0, "HSE06": 0.98, "DD-PBE0": 0.92}, "r²SCAN_lowest_sites": {"cell 1": {"film's_bonds_changed": {"broken": {"Al–O": 2, "Mg–O": 6}, "made": {"Al–O": 3, "Mg–O": 8}}, "neighbours_Å": "O 2.19, O 2.33, Mg 2.81, Al 3.06", "guest's_Bader_charge_e": 0.18, "cell's_moment_μB": 0, "highest_filled_level": {"over_the_film's_valence_edge_eV": 3.18, "share_on_the_guest": 0.4}, "atoms_within_3.6_Å_of_the_guest_xyz": "O -0.13 -1.91 1.05; O -2.26 -0.40 0.40; O 0.86 2.20 -1.32; Mg -0.74 1.53 -2.24; Al -1.88 -1.94 1.05; Al -2.60 1.30 0.57; O -2.25 1.77 -1.09; Al 0.12 2.50 1.77; O 3.00 0.64 -0.35; Al 2.25 2.22 -0.17; O 2.01 -0.82 2.35; O 1.90 2.04 1.68; O 0.11 -2.62 -2.13; Al -1.22 -1.65 -2.75; O -1.66 2.74 1.35; Al 1.30 -2.49 2.06; Mg -0.13 -3.53 -0.39; Al 1.43 0.60 3.25"}, "cell 2": {"from_its_crystal_eV": 3.11, "film's_bonds_changed": {"broken": {"Al–O": 1}}, "neighbours_Å": "O 2.31, O 2.33, Al 2.78, Mg 3.28", "guest's_Bader_charge_e": 0.12, "cell's_moment_μB": 0, "highest_filled_level": {"over_the_film's_valence_edge_eV": 2.68, "share_on_the_guest": 0.39}, "atoms_within_3.6_Å_of_the_guest_xyz": "O -0.15 0.88 2.13; O 1.50 1.78 -0.15; Al 1.97 -1.71 0.95; Mg 1.89 1.33 1.84; O 0.17 -2.35 -1.95; O 1.49 0.38 -2.67; O -1.21 0.17 -2.86; Al -1.29 -0.30 2.84; O -2.31 -1.30 1.73; Al -2.42 1.05 -1.92; O 2.74 -1.63 -0.74; Mg -3.15 -0.92 -0.02; O -3.10 1.05 -0.29; Al 2.40 1.49 -1.74; O 0.93 -3.15 0.85; Al -1.17 -1.57 -2.77; O 3.23 -0.25 1.32; Mg 1.89 -1.61 -2.56; O -2.55 -1.94 -1.61"}}}, "+1": {"mean_from_its_crystal_eV": {"r²SCAN": 2.53, "r²SCAN+rVV10": 2.28, "PBEsol": 2.25}, "mean_from_the_free_atom_eV": {"r²SCAN": -0.6, "r²SCAN+rVV10": -1.11, "PBEsol": -1.32, "HSE06": -0.64, "DD-PBE0": -0.88}, "r²SCAN_lowest_sites": {"cell 1": {"from_its_crystal_eV": 3.11, "charge_correction_in_that_eV": 0.09, "film's_bonds_changed": {"broken": {"Al–O": 2, "Mg–O": 5}, "made": {"Al–O": 3, "Mg–O": 8}}, "neighbours_Å": "O 2.20, O 2.36, O 2.44", "guest's_Bader_charge_e": 0.82, "cell's_moment_μB": 1.0, "guest's_Hirshfeld_moment_μB": 0.5, "highest_filled_level": {"over_the_film's_valence_edge_eV": 2.81, "share_on_the_guest": 0.48}, "atoms_within_3.6_Å_of_the_guest_xyz": "O -1.08 -1.63 1.00; O 0.97 -0.40 2.11; O 2.14 1.10 -0.42; O -0.13 2.56 -1.34; Al 0.33 -2.20 2.01; O 0.90 2.46 1.47; Al 1.33 2.69 -0.33; O -3.08 0.02 0.05; O -0.88 -2.11 -2.14; Al -2.80 -1.45 0.83; Al 0.78 -1.80 -2.66; Mg -1.72 1.89 -2.19; Mg -1.08 -3.16 -0.47; Al 0.47 0.90 3.24; O 1.00 -0.12 -3.25; O 0.60 -3.34 0.68; O 3.18 -1.34 0.57; Mg 2.39 1.06 -2.41; Al -0.77 3.02 1.77"}, "cell 2": {"from_its_crystal_eV": 1.94, "charge_correction_in_that_eV": 0.22, "film's_bonds_changed": "none", "neighbours_Å": "O 2.29, O 2.34, Al 3.19, Mg 3.34", "guest's_Bader_charge_e": 0.79, "cell's_moment_μB": 1.0, "guest's_Hirshfeld_moment_μB": 0.5, "highest_filled_level": {"over_the_film's_valence_edge_eV": 2.5, "share_on_the_guest": 0.47}, "lowest_empty_level": {"over_the_film's_valence_edge_eV": 3.92, "share_on_the_guest": 0.41}, "atoms_within_3.6_Å_of_the_guest_xyz": "O 1.41 1.80 -0.05; O -0.18 0.84 2.18; O 1.34 0.39 -2.52; O -1.33 0.22 -2.64; Mg 1.84 1.33 1.94; O 0.01 -2.35 -1.87; O 2.62 -1.59 -0.70; O -2.96 1.04 -0.18; Al 2.21 -2.03 1.06; Al 2.30 1.53 -1.66; Al -1.36 -0.30 2.93; O 0.77 -3.02 0.97; O -2.38 -1.31 1.83; Mg -3.21 -0.91 0.09; Al -1.32 -1.54 -2.71; Al -2.61 1.15 -1.89; O 3.10 -0.34 1.40; Mg 1.73 -1.62 -2.51"}}}, "+2": {"mean_from_its_crystal_eV": {"r²SCAN": 1.42, "r²SCAN+rVV10": 1.16, "PBEsol": 0.96}, "mean_from_the_free_atom_eV": {"r²SCAN": -1.71, "r²SCAN+rVV10": -2.23, "PBEsol": -2.61, "HSE06": -2.09, "DD-PBE0": -2.5}, "r²SCAN_lowest_sites": {"cell 1": {"from_its_crystal_eV": 2.09, "charge_correction_in_that_eV": 0.62, "film's_bonds_changed": {"broken": {"Al–O": 2, "Mg–O": 7}, "made": {"Al–O": 3, "Mg–O": 8}}, "neighbours_Å": "O 2.20, O 2.27, O 2.27, O 2.60", "guest's_Bader_charge_e": 1.45, "cell's_moment_μB": 0, "highest_filled_level": {"over_the_film's_valence_edge_eV": 0.02, "share_on_the_guest": 0.34}, "atoms_within_3.6_Å_of_the_guest_xyz": "O -0.86 -1.85 0.83; O 0.92 -0.40 2.04; O -2.23 0.24 0.36; O 2.28 1.12 -0.55; O 0.89 2.36 1.31; O -0.12 2.53 -1.36; Al 0.53 -2.25 1.92; O -0.67 -2.01 -2.15; Al -2.55 -1.44 0.77; Al 1.40 2.66 -0.47; Mg -0.78 -3.22 -0.61; Al 0.55 0.90 3.20; Mg -1.66 1.90 -2.33; O 1.13 -0.12 -3.29; Al 0.94 -1.83 -2.84; O 0.99 -3.34 0.55; O 3.29 -1.34 0.50"}, "cell 2": {"from_its_crystal_eV": 0.75, "charge_correction_in_that_eV": 0.85, "film's_bonds_changed": {"broken": {"Al–O": 2, "Mg–O": 7}, "made": {"Al–O": 3, "Mg–O": 5}}, "neighbours_Å": "O 2.21, O 2.23, O 2.35, O 2.57", "guest's_Bader_charge_e": 1.43, "cell's_moment_μB": 0, "highest_filled_level": {"over_the_film's_valence_edge_eV": -0.59, "share_on_the_guest": 0.35}, "atoms_within_3.6_Å_of_the_guest_xyz": "O 1.98 -0.97 0.18; O 0.91 0.55 -1.96; O 1.14 2.03 0.33; O -0.38 -2.12 -1.39; O -1.71 0.45 -2.20; Al 2.00 1.80 -1.32; O -2.79 1.25 0.34; O -0.15 1.00 2.95; Al -1.79 -1.32 -2.27; Al 1.83 -2.09 1.54; O 0.34 -2.93 1.41; Mg 1.11 -1.61 -2.65; Mg 1.74 1.69 2.27; Al -0.01 -3.42 -0.23; Al -0.26 0.85 -3.35; Al -2.85 1.48 -1.37; Al 3.54 -0.12 0.36; Mg -3.46 -0.64 0.59"}}}, "+3": {"mean_from_its_crystal_eV": {"r²SCAN": 3.3, "r²SCAN+rVV10": 2.99, "PBEsol": 2.73}, "mean_from_the_free_atom_eV": {"r²SCAN": 0.17, "r²SCAN+rVV10": -0.4, "PBEsol": -0.84, "HSE06": -0.45, "DD-PBE0": -1.0}, "r²SCAN_lowest_sites": {"cell 1": {"from_its_crystal_eV": 3.69, "charge_correction_in_that_eV": 1.56, "film's_bonds_changed": {"broken": {"Mg–O": 5}, "made": {"Mg–O": 4}}, "neighbours_Å": "O 2.07, O 2.15, O 2.17, O 2.29, O 2.33", "guest's_Bader_charge_e": 1.97, "cell's_moment_μB": 1.0, "guest's_Hirshfeld_moment_μB": 0.33, "highest_filled_level": {"over_the_film's_valence_edge_eV": 1.34, "share_on_the_guest": 0.32}, "lowest_empty_level": {"over_the_film's_valence_edge_eV": 2.0, "share_on_the_guest": 0.29}, "atoms_within_3.6_Å_of_the_guest_xyz": "O 0.48 -0.50 -1.95; O 0.97 -0.18 1.91; O -1.36 1.68 0.10; O -0.93 -1.73 1.18; O 1.85 1.39 -0.24; O -2.11 -0.81 -1.39; Al 0.19 1.26 2.59; Al -2.57 0.97 -1.14; Mg 2.11 0.65 -2.09; O 2.33 -1.89 -0.53; Al 0.48 -1.94 2.39; Al -0.99 -0.29 -2.98; Mg 1.06 -2.40 -1.85; O -1.48 1.40 -2.54; O 0.67 2.74 1.73; O -1.59 0.88 2.78; O -3.42 0.35 0.38; Al 1.49 3.12 0.18; Al 3.21 1.02 0.98; Al -3.30 -1.41 0.02"}, "cell 2": {"from_its_crystal_eV": 2.91, "charge_correction_in_that_eV": 1.73, "film's_bonds_changed": {"broken": {"Al–O": 1, "Mg–O": 1}, "made": {"Al–O": 1, "Mg–O": 2}}, "neighbours_Å": "O 2.04, O 2.10, O 2.13, O 2.34, O 2.45", "guest's_Bader_charge_e": 1.93, "cell's_moment_μB": 1.0, "guest's_Hirshfeld_moment_μB": 0.45, "highest_filled_level": {"over_the_film's_valence_edge_eV": -0.48, "share_on_the_guest": 0.4}, "lowest_empty_level": {"over_the_film's_valence_edge_eV": 0.71, "share_on_the_guest": 0.42}, "atoms_within_3.6_Å_of_the_guest_xyz": "O 0.73 1.74 0.78; O 0.86 0.41 -1.88; O 1.71 -1.25 0.18; O -1.68 0.33 -1.60; O -0.59 -2.13 -1.05; Al -2.00 -1.44 -1.90; Mg 0.81 -1.89 -2.40; Al 1.62 -1.99 1.94; Al -0.46 0.70 -3.11; Mg 1.21 1.43 2.68; Al 2.39 1.28 -1.87; O 0.09 -2.79 1.74; Al 3.24 -0.35 0.56; O -0.65 0.83 3.14; O 2.47 -0.25 2.22; Al -0.24 -3.42 0.14; Al 0.23 3.43 0.66; O 3.38 1.01 -0.47; Al -3.15 1.26 -1.12"}}}, "+4": {"mean_from_its_crystal_eV": {"r²SCAN": 3.66, "r²SCAN+rVV10": 3.33, "PBEsol": 3.14}, "mean_from_the_free_atom_eV": {"r²SCAN": 0.53, "r²SCAN+rVV10": -0.06, "PBEsol": -0.43, "HSE06": -0.46, "DD-PBE0": -1.3}, "r²SCAN_lowest_sites": {"cell 1": {"from_its_crystal_eV": 3.92, "charge_correction_in_that_eV": 2.8, "film's_bonds_changed": {"broken": {"Mg–O": 5}, "made": {"Mg–O": 7}}, "neighbours_Å": "O 1.97, O 2.02, O 2.04, O 2.10, O 2.22, O 2.62", "guest's_Bader_charge_e": 2.51, "cell's_moment_μB": 0, "lowest_empty_level": {"over_the_film's_valence_edge_eV": 1.99, "share_on_the_guest": 0.21}, "atoms_within_3.6_Å_of_the_guest_xyz": "O 0.42 -0.51 -1.85; O -1.26 1.57 0.06; O 0.89 -0.10 1.83; O -0.85 -1.62 1.03; O 1.75 1.33 -0.24; O -2.10 -0.80 -1.35; Al 0.11 1.31 2.59; O 2.26 -1.87 -0.49; Al -2.60 0.98 -1.15; Mg 2.09 0.64 -2.10; Al 0.46 -1.90 2.36; Al -1.02 -0.29 -2.96; Mg 1.04 -2.44 -1.84; O -1.51 1.39 -2.55; O 0.59 2.77 1.71; O -1.66 0.89 2.78; Al 1.45 3.11 0.18; Al 3.17 1.01 0.97; O -3.45 0.40 0.37; Al -3.32 -1.38 0.03"}, "cell 2": {"from_its_crystal_eV": 3.4, "charge_correction_in_that_eV": 2.78, "film's_bonds_changed": {"broken": {"Al–O": 3, "Mg–O": 7}, "made": {"Al–O": 2, "Mg–O": 6}}, "neighbours_Å": "O 1.99, O 2.05, O 2.07, O 2.21, O 2.21, O 2.26", "guest's_Bader_charge_e": 2.49, "cell's_moment_μB": 0, "lowest_empty_level": {"over_the_film's_valence_edge_eV": 1.83, "share_on_the_guest": 0.23}, "atoms_within_3.6_Å_of_the_guest_xyz": "O -0.55 0.43 -1.86; O -1.98 -0.38 0.34; O 1.51 1.03 0.98; O 2.01 -0.77 -0.52; O 0.25 -2.15 0.46; O -0.89 1.75 1.12; Al -2.58 1.43 0.47; Al 2.11 -1.87 1.00; Mg -0.64 -1.93 2.36; Mg 0.70 2.94 0.79; Al -0.97 2.17 -2.05; O -0.63 -0.05 3.11; Mg 1.33 0.45 2.88; O 0.58 -2.23 -2.29; Al 3.18 0.53 0.40; O 0.39 3.00 -1.22; Mg -1.02 -1.21 -2.98; O 1.37 -1.70 2.59; Al 2.18 -1.47 -2.14; Al 0.31 -3.28 -0.93; O -2.37 2.48 -0.99"}}}}, "run_times": ["the guest's starting places, by geometry alone, 2 runs: 5 s each on 4 vCPUs (AMD EPYC 9755).", "relaxations with a learned potential, and not DFT, 20 runs (106 atoms): 4 to 25 s each on one shared H100.", "relaxations at each charge, in r²SCAN at the searches' cutoff, in our DFT code, 2 runs (106 atoms): 103 to 121 s each on one H100.", "relaxations at each charge, in r²SCAN at the searches' cutoff, in our DFT code, 12 runs (106 atoms): 94 to 1,290 s each on 4 vCPUs (AMD EPYC 9755).", "single points in r²SCAN, then r²SCAN+rVV10, then PBEsol, with the search for lower states, in our DFT code, 12 runs (105 to 106 atoms): 49 to 328 s each on 8 vCPUs (AMD EPYC, AMD EPYC 9755).", "single points in HSE06, then DD-PBE0, with the search for lower states, in our DFT code, 2 runs (105 atoms): 14 to 19 s each on one H200.", "relaxations of the film with the guest taken out, in r²SCAN at the searches' cutoff, in our DFT code, 3 runs (105 atoms): 173 to 383 s each on 4 vCPUs (AMD EPYC 9755).", "single points in r²SCAN, with the search for lower states, in our DFT code, 3 runs (105 atoms): 71 to 170 s each on 8 vCPUs (AMD EPYC 9755).", "single points in HSE06, then DD-PBE0, with the search for lower states, in our DFT code, 10 runs (106 atoms): 17 to 64 s each on one H100.", "the free atom in r²SCAN, in our DFT code (1 atoms): 185 s on 8 vCPUs (AMD EPYC).", "the free atom in r²SCAN+rVV10, in our DFT code (1 atoms): 380 s on 8 vCPUs (AMD EPYC).", "the free atom in PBEsol, in our DFT code (1 atoms): 100 s on 8 vCPUs (AMD EPYC).", "the free atom in HSE06, in our DFT code (1 atoms): 107 s on 8 vCPUs (AMD EPYC).", "the free atom in DD-PBE0, in our DFT code (1 atoms): 94 s on 8 vCPUs (AMD EPYC).", "the guest's own crystal, relaxed in r²SCAN, in our DFT code (4 atoms): 27 s on 8 vCPUs (AMD EPYC).", "the guest's own crystal, relaxed in r²SCAN+rVV10, in our DFT code (4 atoms): 42 s on 8 vCPUs (AMD EPYC).", "the guest's own crystal, relaxed in PBEsol, in our DFT code (4 atoms): 17 s on 8 vCPUs (AMD EPYC)."]}